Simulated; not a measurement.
{"formula": "Nb4Co2N", "space_group": "Fd-3m", "property": "orbital make-up of the electronic states", "method": {"name": "r²SCAN, with Löwdin's projections of the states", "program": "our DFT code", "known_error": "In our tests on 61 crystals, our DFT code and VASP agreed within 0.05 eV on a centre and 1 point on a share nine times in ten, but another choice of orbitals often changes a share by 10 to 60% of itself, and typically moves a centre by 0.1 eV, or by 0.3 for an early metal's d and 0.7 for a metal's p."}, "notes": ["Our DFT code projects the states on free atoms' orbitals, made orthogonal by Löwdin's method, and our own script averages over energy, so counts and shares are approximate.", "A shell's centre is the mean energy of the middle 80% of its filled states, over all its element's atoms, and its marks are the means around their 10% and 90% points. Its count includes its share of the bonds, so a formally empty shell has one too.", "What a shell has below the lowest energy that is counted, as in the 2s bands of N, O and F, is left out, so its count can be short.", "Energies are from the Fermi level, and states are counted down to −12 eV. A shell may have gaps between its marks, so its centre is a mean and needn't be a level. Weight in a distant band can pull a mark far out, and the centre too.", "Densities of states are of both spins, and are converged to about 5%, except beside narrow peaks and in dips. Those at the Fermi level are averaged over about 0.1 eV, so beside a steep edge they take in its tail.", "The rest of the states lies in shells that aren't named, such as most elements' outer s, or in no orbital, as between the atoms. Most metals' empty p shells aren't projected on, so their neighbours' counts and shares take in part of that weight.", "The remaining notes are on the crystal's structure and ground state.", "r²SCAN can give a metal moments that are too large, or that the real one lacks, and can choose the wrong order."], "values": {"filled_shells": {"Nb 4d": {"electrons_per_atom": 4.1, "centre_eV": -2.54, "lower_mark_eV": -5.4, "upper_mark_eV": -0.6}, "Co 3d": {"electrons_per_atom": 7.7, "centre_eV": -2.34, "lower_mark_eV": -3.8, "upper_mark_eV": -0.6}, "N 2p": {"electrons_per_atom": 4.0, "centre_eV": -5.93, "lower_mark_eV": -7.1, "upper_mark_eV": -3.9}}, "states_at_the_fermi_level_per_eV_per_atom": 0.57, "mean_states_per_eV_per_atom_in_ranges_from_the_fermi_level": {"−1.5 to 0 eV": 0.97, "−0.3 to 0 eV": 0.78, "0 to 0.3 eV": 0.51, "0 to 1.5 eV": 0.68}, "shares_at_the_fermi_level_percent": {"Nb 4d": 47, "Co 3d": 44, "N 2p": 1, "the rest": 7}, "states_at_the_fermi_level_per_eV_per_atom_of_its_element": {"Nb 4d": 0.47, "Co 3d": 0.89, "N 2p": 0.043}}, "structure": {"origin_choice": 2, "cell": {"a": 11.601}, "sites": [["Nb", "16c", 0, 0, 0], ["Nb", "48f", 0.4385, 0.125, 0.125], ["Co", "32e", 0.2076, 0.2076, 0.2076], ["N", "16d", 0.5, 0.5, 0.5]], "relaxed_in": "r²SCAN", "starting_structure": "a calculated one from the Materials Project"}, "ground_state": {"method": "r²SCAN", "program": "our DFT code", "energy_above_hull_meV_per_atom": 0, "magnetic_order": "ferromagnetic"}, "notes_on_the_results": {"notes": ["Within 1.5 eV of the Fermi level the density of states, per eV and atom and averaged over about 0.1 eV, is highest (1.27) at −1.35 eV. Within 1.5 eV of the Fermi level it is lowest (0.46) at +0.15 eV."]}, "run_times": {"this_property": ["Our DFT code, r²SCAN single point with density of states (28 atoms, 6×6×6 k-mesh, 10×10×10 k-mesh for the density of states, spin-polarised): 1.7 min on 16 vCPUs (AMD EPYC)."]}}